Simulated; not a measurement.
{"fragment": "N2", "formula": "N2", "covered_by": "(Cp)*, 4 in the cell, or 2.3 a nm²", "abbreviations": {"Cp": "cyclopentadienyl, C5H5"}, "face": "Mo(110)", "about": "Part of a network of reactions for the thermal atomic layer deposition of Mo on itself. The slab was cut from the crystal at rev-vdW-DF2's lattice (a = 3.149 Å), and is 6.7 Å thick, with its lowest 50% of atoms held. In rev-vdW-DF2's tests of this slab with Cl, CO and an adatom, a finer k-mesh than the energies' moved an energy of adsorption by up to 0.03 eV (1.5%), a wider cell (where the site was the same) by 0.02 eV (0.8%), and more held layers by 0.02 eV (0.9%), where the percentages are of those energies' mean size. ", "method": "Plane-wave PAW DFT in our DFT code. rev-vdW-DF2 made the structures and vibrations, from starts that learned potentials proposed, and r²SCAN+rVV10, optB88-vdW and RPBE are single points on those structures. optB88-vdW is close kin to rev-vdW-DF2, so their agreement shows little. RPBE has no dispersion, so it binds large fragments too weakly, to the slab and to each other. A star marks what is adsorbed. Energies are electronic, with no zero-point energy unless they say so. PET-MAD ran with D3 dispersion. The slab is Mo100, with its lowest 50 atoms held, in a cell of 1.75 nm² by 22.5 Å, with a dipole correction. Its k-mesh is 2×2 shifted for structures and 3×3 for energies, which are extrapolated from a Gaussian smearing of 0.2 eV. Each energy had a search for lower electronic states. rev-vdW-DF2's also tested for a magnet, and the other methods have spin only where it found one. In a bond or a structure the slab's atoms are marked (s) and the layer's (l), and z is from the slab's highest atom under the layer alone. Atoms count as bonded within 1.22 times the sum of their covalent radii plus 0.1 Å, and hollows of different stacking aren't told apart. Wavenumbers are with the slab held still, so by the reduced mass the stretch of a bond to one of its atoms is too low, by up to about half where that atom is much the lighter. The layer is held still too, so the stretch of a heavy atom's bond to one of its light atoms can be several times too low. The layer's copies are spectators, and whatever the equation names is added to them. Every structure has that same count, which stay whole on the slab but are arranged anew, and its energy is taken against the layer alone, as its own search arranged it, which needn't be the lowest way. What is added can squeeze the spectators into the rest of a small cell, which can cost more than on a wide face at this coverage. Only a metal atom that is added, bare or in a complex, may bond to spectators, and not if one of its ligands is their like. Any other bond to one counts as another species, and so as another step. Whether such a layer would form, or last at a process's temperature, isn't tested here.", "the_layer_alone_in_rev-vdW-DF2": {"copies_by_their_bonds": {"C to 1 Mo; C to 2 Mo (×4)": 4}}, "known_errors": ["Against 9 binding energies of H, O and small molecules on Ru, Rh and Ir, derived from measurements, the mean absolute error was 0.33 eV (29% of the mean size) in rev-vdW-DF2, 0.49 (43%) in r²SCAN+rVV10, 0.33 (29%) in optB88-vdW and 0.29 (25%) in RPBE. In rev-vdW-DF2, all of them were too strong. RPBE's error is mostly that of NH₃ and two alkanes, which it binds too weakly or not at all. In rev-vdW-DF2, 7 differences between them of over 0.2 eV (0.61 on average) were 25% off, and 100% had the right sign. So rev-vdW-DF2 missed our pass mark (0.2 eV and 25%, with differences under 50% off and 85% right in sign). Trends between faces are barely tested. No measured case had a halogen, a precursor or a large ligand, or was on Mo or a compound.", "That check is of clean faces. Among spectators only two values were checked, water's binding among O on Ru and CO's barrier to burning among O on Rh (with 0.44 of a layer, against the measured 0.5), and the mean absolute error was 0.18 eV (20% of the mean size) in rev-vdW-DF2, 0.33 (37%) in r²SCAN+rVV10, 0.18 (21%) in optB88-vdW and 0.27 (30%) in RPBE. These are too few for a pass.", "A lower arrangement may exist. A fragment that is no step's reactant has seldom had such a start.", "Of 161 random states and tops on covered faces, a search twice as long from another seed found one lower by over 0.1 eV for 29 (18%), by 1.12 eV at most, and only a higher one for 25. It found one for 1 of the 2 that had none.", "In 14 random cases with no spin in the narrower cells, VASP's r²SCAN+rVV10 gave the saddles' heights over their two ends within 0.008 eV of this program's on average (1.0% of their mean size), and 0.04 eV at worst."], "search": "The learned potential PET-MAD relaxed 73 starts, and then 32 changes to the lowest. Another learned potential relaxed the lowest again. DFT relaxed 4 of the proposed structures.", "reaction": "N2(g) → N2*", "its_energy_eV": {"covered": {"rev-vdW-DF2": -1.62, "r²SCAN+rVV10": -1.85, "optB88-vdW": -1.52, "RPBE": -0.6, "range": "1.25 eV, 89% of their mean size (0.33 eV without RPBE)", "signs": "agree"}, "clean": {"rev-vdW-DF2": -1.61, "r²SCAN+rVV10": -1.8, "optB88-vdW": -1.5, "RPBE": -0.78}}, "rise_from_the_clean_face_eV": {"rev-vdW-DF2": -0.01, "r²SCAN+rVV10": -0.05, "optB88-vdW": -0.02, "RPBE": 0.18, "range": "0.23 eV, of values near zero (0.04 eV without RPBE)", "signs": "differ, but only by RPBE's"}, "in_rev-vdW-DF2": {"bonded": "N to 3 Mo (×2)", "bonded_on_the_clean_face": "N to 3 Mo (×2)", "bonds_to_the_slab_Å": {"N1–Mo(s)": [2.06, 2.2, 2.22], "N2–Mo(s)": [2.08, 2.17, 2.23]}, "own_bonds_Å": {"N1–N2": 1.33}, "bader_charge_e": -1.5, "bader_charges_e": {"N1": -0.75, "N2": -0.75}, "work_function_eV": {"the_layer_alone": 3.47, "with_it": 3.61}, "wavenumbers_cm-1": "234 290 314 352 390 1055", "to_the_nearest_spectators_Å": ["N2–H(l) 2.99", "N1–H(l) 3.10", "N1–H(l) 3.53"], "structure_Å": "N1 0.00 0.00 1.20; N2 1.06 -0.81 1.21; Mo(s) -0.40 -1.75 -0.11; Mo(s) -1.32 0.92 -0.09; Mo(s) 1.50 0.93 -0.11; Mo(s) 2.43 -1.68 -0.09; H(l) 0.92 -3.53 2.43; H(l) 1.28 2.53 2.45; H(l) -2.08 -2.54 2.51"}, "notes": ["Some of the clean face's values are from a cell of another width."], "run_times": ["a search for a fragment's layers with the learned potential PET-MAD (190 atoms): 2,971 s on 16 vCPUs (AMD EPYC).", "anneals by molecular dynamics, and relaxations with a learned potential, and not DFT (140 atoms): 164 s on one shared H100.", "relaxations with a learned potential, and not DFT, 2 runs (140 to 142 atoms): 1 to 2 s each on one shared H100.", "rev-vdW-DF2 relaxation of a slab in our DFT code, 9 runs (140 to 142 atoms): 162 to 575 s each on 16 vCPUs (AMD EPYC, Intel Xeon).", "rev-vdW-DF2 single point on a slab in our DFT code, with a search for lower electronic states, 4 runs (140 to 142 atoms): 57 to 584 s each on 16 vCPUs (AMD EPYC).", "a search for a fragment's poses with the learned potential PET-MAD (102 atoms): 215 s on 16 vCPUs (Intel Xeon).", "a search for a fragment's poses among spectators with the learned potential PET-MAD (142 atoms): 418 s on 16 vCPUs (AMD EPYC).", "r²SCAN+rVV10 single point on a slab in our DFT code, with a search for lower electronic states, 2 runs (140 to 142 atoms): 291 to 674 s each on 16 vCPUs (AMD EPYC, Intel Xeon).", "optB88-vdW single point on a slab in our DFT code, with a search for lower electronic states, 2 runs (140 to 142 atoms): 127 to 139 s each on 16 vCPUs (AMD EPYC).", "RPBE single point on a slab in our DFT code, with a search for lower electronic states, 2 runs (140 to 142 atoms): 93 to 96 s each on 16 vCPUs (AMD EPYC).", "rev-vdW-DF2 force constants of an adsorbate by finite differences in our DFT code (142 atoms): 436 s on 16 vCPUs (AMD EPYC)."]}